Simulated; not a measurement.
{"compound": "Re2(CO)8Cl2", "formula": "C8Cl2O8Re2", "g_per_mol": 667.4, "ligands_with_charges_guessed_from_their_bond_lengths": {"CO": "[C-]#[O+], bound by 1 C", "Cl": "[Cl-], bound by 1 Cl to 2 metal atoms"}, "crystal": "The start is a measured structure (at 293 K, Andrés Vega et al., 2002, doi:10.1021/ic020234e; COD 4318667). As it's used here, it's in P2_1/c and is made of molecules, with 4 C8Cl2O8Re2 in a primitive cell.", "method": "Plane-wave PAW DFT in VASP 6.6.1, at 520 eV, without spin–orbit coupling. rev-vdW-DF2 relaxed the crystal, with its cell and in its starting symmetry unless a mode at Γ proved clearly unstable, and the free molecule. r²SCAN-D4, r²SCAN+rVV10 and, in all but the dearest crystals, PBE0-D4 are single points on those structures. The compound is taken to stay this crystal and to evaporate whole: melting, other crystal forms, the loss of a ligand and decomposition weren't calculated, so a value doesn't show that it can be sublimed. Each molecule is in a cube that keeps it over 9 Å from its images, with a dipole correction. The crystal's k-mesh is 2×2×2 for its energies, in a primitive cell of 9.7×11.5×12.7 Å. PBE0's exact exchange is cut off at 7 Å in both phases. No other size of molecule was tried in the vapour. Every method shares rev-vdW-DF2's harmonic vibrations. The crystal has no thermal expansion or disorder, which overstates the entropy of sublimation and the pressure. The gas is ideal, with one conformer and any mirror image. Above its melting point the real pressure is the liquid's, which is lower. The vibrations come from finite differences, of 0.007 Å in the gas and 0.007 Å in the crystal, in a cell of 160 atoms at one k-point, with Phonopy and no dipole–dipole correction. Imaginary modes count as real, and none as under 8 cm⁻¹.", "known_errors": ["In a check against measurements, rev-vdW-DF2 met our marks for enthalpies and temperatures, but missed our mark for changes between like compounds. They're mostly halides, carbonyls, cyclopentadienyls and β-diketonates, with no amide or alkoxide. Some vibrations, single points and gases' shapes were redone after its first scores.", "On 69 measured crystals the enthalpy's mean error was 13% in rev-vdW-DF2, 13% in r²SCAN-D4, 19% in r²SCAN+rVV10 and 11% in PBE0-D4, with biases of +8%, +3%, +17% and +3%. Part of that is the measurements', as two of one compound differ by 13% on average, in the 39 that have several. In rev-vdW-DF2 the change between 92 like pairs was off by 14 kJ/mol (81% of its mean size), with the right sign in 40 of the 53 changes of 10 kJ/mol or more.", "On 29, the kelvins at which a measured pressure is reached were off by 8%, 12%, 8% and 12%, in that order of methods, and the pressures by a mean 1.0, 1.6, 1.0 and 1.7 powers of ten. For the 16 metal-organics, hypothetical packings included, log10 of the calculated pressure over the measured one averaged +1.2, +1.9, +0.1 and +2.4, and 9 M(acac)3's entropies of sublimation were 12 to 20% too high, which r²SCAN+rVV10's high enthalpies offset.", "Hypothetical packings were off by 24% in 25 enthalpies and 15% in 6 temperatures, in rev-vdW-DF2. The worst temperature, ZrBr4's, was off by -44%.", "A second DFT program, our DFT code, repeated 44 early crystals' static energies on the same structures. It differed by a mean 1.5% in r²SCAN+rVV10, but was always lower in rev-vdW-DF2: by 4 to 7% for compounds with carbon, and by up to 18% for halides.", "In small crystals, 680 eV (six tested) or finer grids (five) moved the static energies by 0.6% at most. Another 3 Å on the least vacuum and the mesh's least repeat (eleven) moved them by up to 0.3%, or 2% in SbI3. A larger cell for the vibrations moved six crystals' entropies by up to 1.6%, and their lowest optical modes by up to 7%, but in 39 whose first cell had forces of over 0.04 eV/Å it moved the entropy by up to 6%, and in 17 of those a low mode by 10 to 58%. ", "For a random 30 early molecules of over 35 atoms, a longer search of the gas's shapes, from another seed, gained at most 0.6 kJ/mol (0.3% of the static energy). "], "spin": {"net_unpaired_electrons": "0", "about": "No other spin of the crystal's own molecule was calculated. The monomer's spin was chosen separately."}, "sublimation": [{"change": "Re2(CO)8Cl2, crystal → Re2(CO)8Cl2, gas", "static_energy_kJ_per_mol": {"rev-vdW-DF2": 117.8, "r²SCAN-D4": 125.4, "r²SCAN+rVV10": 136.4, "PBE0-D4": 134.3, "range": "18.6 kJ/mol, 14% of their mean size"}, "enthalpy_at_298_K_kJ_per_mol": {"rev-vdW-DF2": 112.9, "r²SCAN-D4": 120.5, "r²SCAN+rVV10": 131.6, "PBE0-D4": 129.5, "range": "18.7 kJ/mol, 15% of their mean size"}, "entropy_at_298_K_and_1_bar_J_per_mol_K": 251, "zero_point_change_kJ_per_mol": -4.1}, {"change": "1/2 Re2(CO)8Cl2, crystal → ReC4ClO4 (the monomer), gas", "static_energy_kJ_per_mol": {"rev-vdW-DF2": 147.8, "r²SCAN-D4": 154.4, "r²SCAN+rVV10": 162.5, "PBE0-D4": 165.9, "range": "18.1 kJ/mol, 11% of their mean size"}, "enthalpy_at_298_K_kJ_per_mol": {"rev-vdW-DF2": 142.5, "r²SCAN-D4": 149.1, "r²SCAN+rVV10": 157.3, "PBE0-D4": 160.6, "range": "18.1 kJ/mol, 12% of their mean size"}, "entropy_at_298_K_and_1_bar_J_per_mol_K": 215, "zero_point_change_kJ_per_mol": -4.1}], "vapour_pressure_over_the_crystal": {"°C": [25, 50, 100, 150], "log10_Pa": {"r²SCAN-D4": [-3.0, -1.4, 1.2, 3.2], "r²SCAN+rVV10": [-5.0, -3.2, -0.4, 1.8], "PBE0-D4": [-4.6, -2.8, -0.1, 2.1]}, "K_at_which_it_is_133_Pa_(1_Torr)": {"rev-vdW-DF2": 370, "r²SCAN-D4": 395, "r²SCAN+rVV10": 432, "PBE0-D4": 425, "range": "62 K, 15% of their mean size"}, "share_of_the_molecules_there": {"Re2(CO)8Cl2": {"rev-vdW-DF2": 1.0, "r²SCAN-D4": 1.0, "r²SCAN+rVV10": 1.0, "PBE0-D4": 1.0}, "ReC4ClO4 (the monomer)": {"rev-vdW-DF2": 9.7e-07, "r²SCAN-D4": 2.4e-06, "r²SCAN+rVV10": 1.1e-05, "PBE0-D4": 2.2e-06}}}, "parts_of_the_first_static_energy_kJ_per_mol": {"parting_the_rigid_molecules_in_rev-vdW-DF2": 118.5, "their_relaxing_in_the_gas_in_rev-vdW-DF2": -0.7, "the_D4_term_of_r²SCAN-D4": 74.7, "the_D4_term_of_PBE0-D4": 139.5}, "in_rev-vdW-DF2": {"mean_bonds_Å": {"measured": {"Re–C": 1.959, "Re–Cl": 2.515}, "relaxed_crystal": {"Re–C": 1.961, "Re–Cl": 2.533}, "gas": {"Re–C": 1.963, "Re–Cl": 2.531}}, "crystal": {"density_g_per_cm3": 3.305, "short_contacts_between_molecules_Å": {"O···C": 3.08, "Cl···C": 3.49, "O···O": 3.07, "Re···O": 3.89}, "lowest_optical_modes_at_Γ_cm-1": "28 29 31 34 35 38 39 40 41 44 45 46", "space_group": "P2_1/c", "hall_symbol": "-P 2ybc", "cell_Å_and_degrees": [9.695, 11.464, 12.739, 90.0, 108.692, 90.0], "fractional_sites": "Re 0.3993 0.1205 0.1750; Re 0.8176 0.1265 0.2784; Cl 0.6055 0.2407 0.3012; Cl 0.6116 0.0057 0.1529; O 0.4073 0.9654 0.3821; O 0.1554 0.2709 0.2119; O 0.1679 0.9593 0.0197; O 0.3924 0.2736 0.9674; O 0.8149 0.9629 0.4768; O 0.0527 0.2816 0.4379; O 0.0637 0.9796 0.2401; O 0.8151 0.2875 0.0762; C 0.4050 0.0216 0.3064; C 0.2481 0.2142 0.1982; C 0.2549 0.0202 0.0784; C 0.3976 0.2183 0.0443; C 0.8149 0.0236 0.4043; C 0.9631 0.2241 0.3773; C 0.9695 0.0342 0.2540; C 0.8143 0.2289 0.1496"}, "gas": {"Re2(CO)8Cl2": {"search": "The learned potential OrbMol-v2 relaxed 40 shaken starts, with any groups turned, and no other isomer tried. DFT relaxed the shape that it has in the crystal's start, and the potential's lowest. They ended within 0.3 kJ/mol.", "ligand_atoms_at_bonding_distance": "Re has 4 C and 2 Cl (×2)", "dipole_D": 0.0, "symmetry_within_0.3_Å": {"symmetry_number": 4}, "lowest_modes_cm-1": "13 37 50 53 59 62 62 69 78 82 85 85", "structure_Å": "Re 0.926 1.593 -0.537; Re -0.926 -1.593 0.537; Cl 0.832 -0.003 1.426; Cl -0.832 0.003 -1.426; O -1.357 3.318 0.799; O 3.079 3.392 0.747; O 0.870 3.400 -3.037; O 3.166 -0.205 -1.849; O -3.166 0.205 1.849; O -0.870 -3.400 3.037; O -3.079 -3.392 -0.747; O 1.357 -3.318 -0.799; C -0.526 2.680 0.313; C 2.267 2.715 0.260; C 0.893 2.720 -2.093; C 2.343 0.446 -1.367; C -2.343 -0.446 1.367; C -0.894 -2.720 2.093; C -2.267 -2.715 -0.260; C 0.526 -2.680 -0.313"}, "ReC4ClO4 (the monomer)": {"search": "The learned potential OrbMol-v2 relaxed 40 shaken starts, with its groups turned and its ligands swung about the metal. DFT relaxed the shape that it has in the crystal's start, and the potential's lowest. They ended within 0.3 kJ/mol.", "net_unpaired_electrons": 0, "ligand_atoms_at_bonding_distance": "Re has 4 C and 1 Cl", "dipole_D": 0.5, "symmetry_within_0.3_Å": {"symmetry_number": 2}, "lowest_modes_cm-1": "51 67 68 85 86 96 108 344 360 367 415 429", "structure_Å": "Re 0.017 -0.045 0.038; Cl 0.678 -1.758 1.492; O 1.533 2.073 1.828; O 1.188 1.262 -2.487; O -2.390 1.856 -0.160; O -1.504 -2.147 -1.764; C 0.987 1.280 1.192; C 0.705 0.797 -1.533; C -1.459 1.157 -0.126; C -0.941 -1.400 -1.089"}}}, "doubts": ["Some of these results are doubtful; see the notes after them."], "notes_on_the_results": {"doubts": ["The crystal wasn't fully relaxed, and has a force of 0.02 eV/Å.", "Free Re2(CO)8Cl2 wasn't fully relaxed, and has a force of 0.03 eV/Å.", "Free Re2(CO)8Cl2 has 1 mode under 15 cm⁻¹ in size. Unless it's only a group's turning, such a mode swings too far in the harmonic model, and each may overstate the pressure two to four times."]}, "run_times": ["r²SCAN single point on a molecule, to choose its spin, in VASP, 3 runs (10 to 20 atoms): 72 to 125 s each on 16 vCPUs (AMD EPYC, Intel Xeon).", "rev-vdW-DF2 relaxation of a crystal and its cell in VASP (80 atoms): 3,925 s on 16 vCPUs (AMD EPYC).", "rev-vdW-DF2 force constants of a crystal by finite differences in VASP, 5 runs (160 atoms): 8,977 to 16,699 s each on 16 vCPUs (AMD EPYC, Intel Xeon).", "phonons and free energies from the force constants, in Phonopy (80 atoms): 2 s on 4 vCPUs (AMD EPYC).", "single points on a crystal, up to r²SCAN+rVV10, in VASP (80 atoms): 1,047 s on 16 vCPUs (Intel Xeon).", "single points on a crystal, up to PBE0, in VASP (80 atoms): 4,279 s on 32 vCPUs (Intel Xeon).", "rev-vdW-DF2 single point on a molecule in its crystal's shape, in VASP (20 atoms): 124 s on 16 vCPUs (AMD EPYC).", "a search of a molecule's shapes, with the learned potential OrbMol-v2, 3 runs (10 to 20 atoms): 28 to 36 s each on 8 vCPUs (AMD EPYC, Intel Xeon).", "rev-vdW-DF2 relaxation of a molecule in VASP, 4 runs (10 to 20 atoms): 492 to 1,572 s each on 16 vCPUs (AMD EPYC, Intel Xeon).", "rev-vdW-DF2 force constants of a molecule by finite differences in VASP, 2 runs (10 to 20 atoms): 830 to 3,888 s each on 16 vCPUs (AMD EPYC, Intel Xeon).", "single points on a molecule, up to r²SCAN+rVV10, in VASP, 2 runs (10 to 20 atoms): 420 to 515 s each on 16 vCPUs (AMD EPYC).", "single points on a molecule, up to PBE0, in VASP, 2 runs (10 to 20 atoms): 182 to 202 s each on 16 vCPUs (AMD EPYC, Intel Xeon)."]}